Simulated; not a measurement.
{"formula": "Sr8AgIn2", "space_group": "C2/m", "property": "relaxed structure and formation energy", "method": {"name": "r²SCAN", "program": "dft", "known_error": "On alloys and other crystals with few anions or none in our tests, it missed measured formation enthalpies by 0.05 eV per atom and volumes by 1.5% on average. Its competing phases and elements may have used any of our builds. Put on one zero, their energies agreed within 0.13 meV per atom in nine of ten, but about one magnetic run in fifty ended in another state."}, "notes": ["A learned potential took the relaxation's first steps, and DFT finished it. No distortion of lower symmetry was looked for, except any that an order of spins or orbitals brings, so the crystal may be unstable against one.", "In our tests the cohesive energies of 22 transition metals missed by 0.4 eV per atom on average, and a compound carries its elements' errors in proportion.", "The states at the Fermi level are averaged over about 0.1 eV.", "A label such as Sr1 counts that element's sites, in the structure's order.", "The formation energy is relative to fcc Sr (ferromagnetic in r²SCAN, unlike the real metal; the moments lower that metal by about 8 meV per Sr atom), fcc Ag and tetragonal In."], "structure": {"cell": {"a": 20.586, "b": 5.732, "c": 7.998, "beta": 107.81}, "sites": [["Sr", "4i", 0.0966, 0, 0.4447], ["Sr", "4i", 0.1628, 0, 0.9601], ["Sr", "4i", 0.293, 0, 0.6925], ["Sr", "4i", 0.471, 0, 0.209], ["Ag", "2a", 0, 0, 0], ["In", "4i", 0.3173, 0, 0.2923]], "relaxed_in": "r²SCAN", "before_relaxation": {"source": "a calculated one from the Alexandria database", "space_group": "C2/m", "cell": {"a": 20.548, "b": 5.781, "c": 7.953, "beta": 107.49}, "sites": [["Sr", "4i", 0.0968, 0, 0.4425], ["Sr", "4i", 0.1616, 0, 0.96], ["Sr", "4i", 0.2933, 0, 0.6945], ["Sr", "4i", 0.4716, 0, 0.2115], ["Ag", "2a", 0, 0, 0], ["In", "4i", 0.3166, 0, 0.2894]]}}, "values": {"formation_energy_eV_per_atom": -0.278, "cohesive_energy_eV_per_atom": 2.28, "band_gap_eV": 0.0, "states_at_fermi_level_per_eV_per_atom": 0.52, "unenhanced_sommerfeld_coefficient_mJ_per_K2_per_mol_of_atoms": 1.22, "density_g_per_cm3": 3.84, "volume_Å3_per_atom": 40.84, "magnetic_order": "antiferromagnetic", "kind_of_order_is_decided_in_this_method": true, "net_moment_μB_per_formula_unit": 0.0, "dimensions_of_bonding": 3, "is_polar": false, "nearest_neighbours_Å": {"Sr–In": 3.39, "Sr–Ag": 3.46}, "neighbours": {"Sr1": "1 Ag at 3.50 Å, 2 In at 3.67 Å and 10 Sr at 3.92 to 4.49 Å", "Sr2": "1 Ag at 3.46 Å, 3 In (1 at 3.46 and 2 at 3.60 Å) and 6 Sr at 3.90 to 3.93 Å", "Sr3": "3 In (1 at 3.39 and 2 at 3.68 Å) and 8 Sr at 3.90 to 4.18 Å", "Sr4": "1 In at 3.43 Å, 2 Ag at 3.46 Å and 10 Sr (5 at 3.88 to 3.93 and 5 at 4.44 to 4.68 Å)", "Ag": "8 Sr (6 at 3.46 and 2 at 3.50 Å) [cube]", "In": "9 Sr at 3.39 to 3.68 Å"}, "energy_above_hull_meV_per_atom": null}, "notes_on_the_results": {"notes": ["The energy above the hull has no value, since the competing phases weren't searched for spins that no one atom holds, which could lower them too. Nor were the elements, so the formation energy may be too low.", "The spin density's absolute value adds up to 2.05 μB per formula unit, and the moments within atomic spheres, without their signs, to 0.25. Before it's relaxed, this state lies 6.1 meV per atom below the one without spin. Another pattern of the spins is too close in energy to rank, so the pattern is in doubt, and with it the bands near the Fermi level. DFT often gives a metal weak moments that the real one lacks, so this one's may not be real."]}, "run_times": {"relaxation_and_ground_state": ["The learned potential PET-MAD, first guess at the structure, which DFT may not use (11 atoms): 12 s on 4 vCPUs (AMD EPYC).", "r²SCAN single point, 2 runs (11 atoms): 21 s (72 k-points, light settings) and 51 s (24 k-points, spin-polarised) on 4 vCPUs (AMD EPYC).", "r²SCAN single point, 9 runs (11 atoms, 72 k-points, spin-polarised, light settings): 14 to 59 s each on 16 vCPUs (AMD EPYC), summing to 4.1 min.", "r²SCAN relaxation, 2 runs (11 atoms): 18 s (200 k-points, 2 steps) and 27 s (100 k-points, 6 steps) on 16 vCPUs (AMD EPYC).", "r²SCAN single point, 20 runs: from 10 s (11 atoms, 48 k-points, light settings) to 17 min (22 atoms, 120 k-points, spin-polarised) on 4 vCPUs (Intel Xeon), summing to 63 min.", "r²SCAN single point (22 atoms, 120 k-points, spin-polarised): 9.3 min on 16 vCPUs (Intel Xeon).", "r²SCAN relaxation (11 atoms, 240 k-points, spin-polarised, 4 steps): 5.8 min on 16 vCPUs (Intel Xeon).", "r²SCAN single point with band energies (11 atoms, 240 k-points, bands at 180 k-points, spin-polarised): 3.8 min on 16 vCPUs (Intel Xeon).", "Together these used 11 vCPU-hours."]}}